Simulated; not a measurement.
{"formula": "IrGa2", "space_group": "Pnma", "property": "Mössbauer parameters", "of": {"nucleus": "193Ir"}, "method": {"name": "r²SCAN", "program": "dft", "known_error": "These runs use's own PAW data, which differ from the ground state's."}, "notes": ["Spin–orbit coupling is left out, which can move the gradients at and beside Ir. In our tests it moved some heavy elements' by next to nothing, and Bi's in Bi₂Se₃ by over half."], "values": {"sites": {"Ir": {"isomer_shift_mm_per_s": -0.52, "quadrupole_splitting_mm_per_s": -2.64, "Vzz_1e21_V_per_m2": -17.1, "asymmetry": 0.09, "Vzz_axis": "along c (towards a neighbouring Ga)"}}}, "structure": {"cell": {"a": 5.732, "b": 3.785, "c": 8.303}, "sites": [["Ir", "4c", 0.2421, 0.25, 0.169], ["Ga", "4c", 0.3463, 0.25, 0.4671], ["Ga", "4c", 0.4429, 0.25, 0.8505]], "relaxed_in": "r²SCAN", "starting_structure": "a calculated one from the Open Quantum Materials Database"}, "ground_state": {"method": "r²SCAN", "program": "dft", "energy_above_hull_meV_per_atom": 22, "magnetic_order": "none"}, "notes_on_the_results": {"notes": ["The parameters are for atoms at rest. Velocities are for the γ ray of 73 keV. The splitting has the sign of eQVzz, for the ground level's tabulated quadrupole moment Q of +751 mb (Stone, IAEA, INDC(NDS)-0833, 2021).", "By Löwdin's projections in the DFT code, Ir's d orbitals hold 8.11 electrons, and dxy + dx²−y² − (dxz + dyz)/2 − dz² is +0.05, with z along the axis of Vzz. These counts move charge from anions to cations, so they compare only between sites with like neighbours, and to about 0.03 electron. A positive imbalance makes Vzz more positive, but uneven p orbitals, which aren't counted, often outweigh it.", "The isomer shift is against Ir metal, from the density at the nucleus by a straight line that is fitted to the measured shifts of 7 sites. So few sites make the known error itself unsure, and five of them are complex ions, which we calculated in salts of our own choice.", "The remaining notes are on the crystal's structure and ground state.", "The crystal lies 22 meV per atom above another structure of this formula, a measured one (COD 1535434) in space group Cmcm."]}, "run_times": {"this_property": ["r²SCAN single point with electric field gradients (12 atoms, 1,080 k-points): 2.0 min on 4 vCPUs (Intel Xeon).", "r²SCAN single point with electric field gradients on a coarser k-mesh as a check (12 atoms, 490 k-points): 47 s on 4 vCPUs (Intel Xeon).", "r²SCAN single point (12 atoms, 490 k-points): 80 s on 4 vCPUs (Intel Xeon).", "Together these used 17 vCPU-minutes."]}}